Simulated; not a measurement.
{"formula": "AgAlP2S6", "space_group": "Fdd2", "property": "large polarons", "method": {"name": "r²SCAN, by Fröhlich's model and Feynman's solution of it, from the band masses, the Born charges and the vibrations at Γ", "program": "dft", "known_error": "In our tests on six simple semiconductors and halides, the electrons' coupling lay within 20% of the value that follows from measurements in five (listed by Devreese, arXiv:cond-mat/0004497) and was half of it in CuCl (whose measured phonon we took from memory), and holes, edges of d or f bands and compounds of Pb, Bi or Po weren't tested."}, "notes": ["Masses are in electron masses, at the polar phonons' energy from each band edge, and α is the Fröhlich coupling. The model leaves out short-range forces, which can trap a carrier whatever its α.", "Here k is in the reciprocal vectors of the cell that is given.", "The remaining notes are on the crystal's structure and ground state.", "r²SCAN puts Cu's and Ag's filled d levels too high, so such a compound's gap is typically 0.6 to 1.1 eV too narrow, and can close."], "caution": "Some of these results are doubtful; see the notes after them.", "structure": {"cell": {"a": 7.941, "b": 10.835, "c": 20.786}, "sites": [["Ag", "8a", 0, 0, 0], ["Al", "8a", 0, 0, 0.3304], ["P", "16b", 0.1132, 0.4408, 0.671], ["S", "16b", 0.0054, 0.2762, 0.8421], ["S", "16b", 0.0205, 0.2442, 0.5043], ["S", "16b", 0.0297, 0.265, 0.6643]], "relaxed_in": "r²SCAN", "starting_structure": "a guess, made by putting other elements into another crystal's structure, and relaxing or resizing it with learned potentials"}, "values": {"electron_frohlich_coupling": null, "electron_polaron_binding_meV": null, "electron_polaron_mass_m_e": null, "hole_frohlich_coupling": null, "hole_polaron_binding_meV": null, "hole_polaron_mass_m_e": null, "mean_longitudinal_polar_phonon_meV": null}, "ground_state": {"method": "r²SCAN", "program": "dft", "energy_above_hull_meV_per_atom": 0, "magnetic_order": "none"}, "notes_on_the_results": {"notes": ["A polar vibration is so soft that the coupling depends on small errors in the forces. The lowest polar one lies at 28 cm⁻¹, and its kinetic energy is 84% Ag and 12% S. Adding (2.5 meV)² to the square of each vibration's energy changes the coupling by more than our limit of 8%.", "ε∞ is 5.12 and ε₀ is 9.72, and 1/ε∞ − 1/ε₀, as a mean over directions, is 0.0914. The longitudinal polar modes that screen most lie between 6 and 74 meV. One mean stands for them only roughly. Of all this, only ε∞ counts as a value.", "Electrons, at Γ: the conductivity mass is 0.91, and α uses ⟨√m⟩² = 1.2. Summed over the polar modes, α is 2.63, and with a mean phonon of 24 meV the length √(ħ/2mω) is 11.5 Å. The polaron is bound by 65.1 meV, and its mass is 2.0. With the band's anisotropy, the coupling is taken to add to the polaron's mass as α = 3.58 would in a round band. By direction and band, the masses run from about 0.39 to 2.8 or more, so one mass stands for them only roughly. None of these numbers for the electrons counts as a value, since they rest on that soft vibration.", "Holes, at a point near k = (0.2, 0, 0): the conductivity mass is 2.2, and α uses ⟨√m⟩² = 2.7. Summed over the polar modes, α is 4.00, and with a mean phonon of 24 meV the length √(ħ/2mω) is 7.7 Å. The polaron is bound by 100 meV, and its mass is 9.3. With the band's anisotropy, the coupling is taken to add to the polaron's mass as α = 5.18 would in a round band. By direction and band, the masses run from about 0.99 to 8.5 or more, so one mass stands for them only roughly. None of these numbers for the holes counts as a value, since they rest on that soft vibration.", "The remaining notes are on the crystal's structure and ground state.", "Only estimates put some other structures of this formula higher, so one may still be lower. They rest on stored DFT results in the DFT code's r²SCAN+rVV10, shifted by a fit to the scale of the DFT code's r²SCAN. Only the shift depends on structures that a learned potential relaxed."]}, "run_times": {"this_property": ["r²SCAN DFPT Γ-point phonons, permittivity and Born charges with their ground state (20 atoms, 32 k-points, further k-points of its own for the field's response): 69 s on 16 vCPUs (Intel Xeon).", "r²SCAN single point with band energies, 2 runs (20 atoms, 32 k-points): 18 s (bands at 56 k-points) and 45 s (bands at 99 k-points) on 16 vCPUs (Intel Xeon).", "r²SCAN single point with band energies (20 atoms, 32 k-points, bands at 1 k-point): 18 s on 4 vCPUs (Intel Xeon).", "Together these used 36 vCPU-minutes."]}}